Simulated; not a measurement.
{"formula": "RbAuI3", "space_group": "C2/m", "property": "lattice thermal conductivity", "of": {"temperature_K": 600}, "method": {"name": "the phonons' Boltzmann equation with three-phonon, four-phonon and isotope scattering, and wave-like tunnelling between branches, on forces from r²SCAN+rVV10", "program": "The DFT code, phono3py 4.13 and FourPhonon 1.3, with our own scripts for the force constants", "known_error": "In our tests near 300 K, some in PBEsol, crystals that were too anharmonic for this method or had imaginary modes came out at 0.3 to 4 times the measured value."}, "notes": ["An element's sites are numbered in the order in which the structure lists them.", "Wavevectors q are in the reciprocal axes of the conventional cell.", "The values leave out spin–orbit coupling."], "caution": "Some of these results are doubtful; see the notes after them.", "values": {"conductivity_W_per_m_K": null}, "structure": {"cell": {"a": 13.411, "b": 7.923, "c": 8.559, "beta": 119.11}, "sites": [["Rb", "4i", 0.2265, 0, 0.7223], ["Au", "2a", 0, 0, 0], ["Au", "2d", 0, 0.5, 0.5], ["I", "4i", 0.2221, 0, 0.1485], ["I", "8j", 0.0355, 0.2625, 0.3094]], "relaxed_in": "r²SCAN+rVV10", "starting_structure": "a measured one from the Crystallography Open Database"}, "ground_state": {"method": "r²SCAN+rVV10", "program": "dft", "energy_above_hull_meV_per_atom": 0, "magnetic_order": "none"}, "notes_on_the_results": {"notes": ["The conductivity isn't settled, since in displacements as large as thermal motion's at 600 K the cubic forces are 37.6% of the harmonic ones, and we trust force constants of the lattice at rest only up to 30%. The fitted force constants give no imaginary phonon.", "Its phonons' widths are on average 34.7% of their frequencies, counting none as over 100%, where we trust this perturbation theory only up to 8%. Without four-phonon scattering, whose calculated rates are unsure once they are so high, the mean width would be 15.4%. The solution itself came to 0.15 W/(m K), as a mean over directions. That and the figures below may be far off, and count as no values. In our tests, crystals that were too anharmonic mostly came out at 0.4 to 0.9 times their measured conductivities, but CuI at 4 times. The force constants were fitted to the forces in 142 randomly displaced supercells, with Born charges found by perturbation theory with r²SCAN.", "By direction, the solution came to 0.16 W/(m K) along a, 0.13 along b and 0.16 along c, and its principal values are 0.13, 0.13 and 0.17. The lowest lies 30° from the normal to a and b.", "The heat capacity is 1.04 MJ/(m³ K). In displacements as large as classical thermal motion's, the cubic forces are 38% of the harmonic ones. The strongest bonds set that figure, which says little of a loosely held atom. Over all the modes, most of which carry little heat, the phonons' widths are on average 34.7% of their frequencies, and would be 15.4% without four-phonon scattering. Four-phonon collisions make 39% of the scattering of those that carry the heat.", "Half of the heat is carried by phonons below 14 cm⁻¹, and nine tenths below 47, in a spectrum that reaches 194 and whose widest gap runs from 153 to 175. Half is carried by free paths of over 2.3 nm, in modes that hold 0.62% of the heat capacity. Half is carried by phonons that are faster than 1.1 km/s, and half by those that live longer than 1.8 ps. These medians follow whichever modes still carry the heat, so more scattering can raise them.", "By frequency, in steps of 20 cm⁻¹ from zero, the shares of the heat are 69, 17, 5, 1, 1 and 2%, with 4% above 120. By branch, counted from the lowest at each wavevector, the first 6 carry 21, 30, 27, 4, 1 and 1%, and the other 24 together 16%.", "These are the 8 modes with the largest shares of the heat on this mesh of 990 wavevectors, each with its number of equivalent wavevectors, its frequency, speed and lifetime, and their joint share: branch 2 at q = (0, 1/11, 1/9), ×4, 7 cm⁻¹, 1.7 km/s, 7.3 ps, 3.0%; branch 3 at q = (1/5, 0, 0), ×2, 13 cm⁻¹, 2.2 km/s, 6.2 ps, 2.9%; branch 3 at q = (0, 1/11, 0), ×2, 9 cm⁻¹, 2.3 km/s, 8.0 ps, 2.6%; branch 2 at q = (0, 0, 1/9), ×2, 7 cm⁻¹, 1.4 km/s, 15 ps, 2.6%; branch 3 at q = (0, 1/11, 1/9), ×4, 13 cm⁻¹, 2.2 km/s, 3.7 ps, 2.4%; branch 3 at q = (1/5, 0, −1/9), ×2, 11 cm⁻¹, 2.0 km/s, 6.6 ps, 2.3%; branch 3 at q = (0, 0, 1/9), ×2, 8 cm⁻¹, 1.7 km/s, 9.1 ps, 2.3%; branch 3 at q = (1/5, 1/11, 0), ×4, 14 cm⁻¹, 2.1 km/s, 3.1 ps, 2.0%. The modes nearest Γ also stand for the longer waves that the mesh misses, so their shares, and those of the lowest frequencies, depend on the mesh. The four-phonon rates are sampled at random, so the lifetime and share of a mode that is scattered mostly that way can be far off.", "It would be 24% higher without four-phonon scattering, the same with one isotope of each element, and the same by relaxation times. Tunnelling between modes gives 68% of it, or 0.10 W/(m K), which is left out of the shares of the heat above. Our own correction for the longest sound waves, which phono3py's mesh samples poorly, gives 4% of the conductivity. In grains of 100 nm, whose walls scatter every phonon, it is 0.14 W/(m K), or 93% as much. That includes 0.10 W/(m K) of tunnelling, which was calculated again with the walls' scattering added to the modes' widths. Of the heat in those grains, tunnelling aside, half is carried below 14 cm⁻¹ and nine tenths below 50, and the lowest three branches carry 76%. With tunnelling, the conductivity within such a grain is 0.16 W/(m K) along a, 0.13 along b and 0.16 along c. Tunnelling isn't calculated again for the mean values without four-phonon scattering and with one isotope of each element, but is held at 0.10 W/(m K).", "By the fitted force constants, the lowest optical mode at Γ is 24 cm⁻¹, with 80% of its kinetic energy on I (59% on I2 and 20% on I1) and 20% on Rb; and the lowest mode of the waves that double the cell, at the zone-boundary point q = (1, 0, 0), is 15 cm⁻¹, moving the atoms mostly along c, with 56% of its kinetic energy on I (43% on I2 and 13% on I1), 31% on Au (17% on Au1 and 14% on Au2) and 13% on Rb. Under 40 cm⁻¹ the fit can be off by tens of cm⁻¹, and can hide a weak instability. A mode can be low because its atoms are heavy, so these shares needn't show which atom is held most loosely.", "At 600 K its phonons are strongly damped. Heat then also shifts their frequencies, which is left out, and can change the value by a third or more.", "A separate calculation of its harmonic spectrum, by frozen waves, found no imaginary mode at its own wavevectors.", "The remaining notes are on the crystal's structure and ground state.", "In our tests on compounds of Rh, Ir, Pd, Pt or Au with oxygen or a halogen, so narrow a gap in r²SCAN+rVV10 was typically 45 to 65% narrower than HSE06's, which may itself be too wide."]}, "run_times": {"this_property": ["Drawing of randomly displaced supercells: 2 s on 4 vCPUs (AMD EPYC).", "r²SCAN+rVV10 single point, 144 runs: from 13 s (30 atoms, 12 k-points) to 45 s (50 atoms, 12 k-points) on 16 vCPUs, summing to 64 min.", "r²SCAN+rVV10 single point, 2 runs (30 atoms, 4 k-points): 18 to 19 s each on 4 vCPUs (AMD EPYC).", "r²SCAN DFPT permittivity and Born charges with their ground state (10 atoms, 100 k-points, 288-point k-mesh for the density and further k-points of its own for the field's response): 4.2 min on 16 vCPUs (AMD EPYC).", "phono3py and FourPhonon, phonon Boltzmann transport with three-phonon scattering and randomly sampled four-phonon processes, after a fit of force constants to given forces (10 atoms, 990 three-phonon q-points): 6.2 min on 16 vCPUs (AMD EPYC).", "Together these used 20 vCPU-hours."]}}